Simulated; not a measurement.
{"material": "Tl(0001) on Pt₂Si(100) (ThH₂ structure)", "family": "metal films on silicides and a germanide", "design": {"metal": "Tl(0001)", "substrate": "Pt2Si(100)"}, "interface": "Tl(0001) on Pt₂Si(100) (ThH₂ structure)", "metal_structure": "hcp", "model": "A clean film on a clean face, at 0 K. It is strained to a common cell with at least six of its atoms to a layer, and never to a smaller one or a multiple of that, even where the two lattices match, so it usually meets the face at many different sites. The work of adhesion is the work to part them, or twice the metal's surface energy if that is less. The contact angle follows from it by the Young–Dupré equation.", "method": "r²SCAN+rVV10 with PAW at 450 eV, in the DFT code. The learned potential PET-MAD searched for the face's reconstruction and the film's placing, and DFT relaxed the lowest that it found, with the ceramic's lower half held and the film's outer layers rigid. There is no dipole correction. Each material's crystal and surface energy, and an insulator's band edges, were calculated once beforehand, and aren't among this design's timed runs.", "check_against_measurements": {"summary": "No measurement of wetting was found for these crystals, so the values are unchecked. On insulating oxides and halides, the same method's changes were 0.73 J/m² off, against 0.84 for predicting none.", "properties": {}}, "known_limit": "The work to part is the strained film's, while the metal's surface energy is the unstrained one. The contact angle, the cap on the work of adhesion and any interface energy therefore mix the two, and may be biased where the strain changes the film's area by over 5%, as it does in this cell. The size of that bias wasn't calculated.", "work_of_adhesion_J_per_m2": 0.94, "work_to_part_J_per_m2": 1.82, "work_to_part_before_sides_relax_J_per_m2": 2.01, "work_to_part_by_PET_MAD_J_per_m2": 1.5, "given_back_as_sides_relax_J_per_m2": {"film": 0.11, "ceramic": 0.08}, "contact_angle_degrees": 0, "metal_surface_energy_J_per_m2": 0.47, "ceramic_surface_energy_mean_of_both_faces_J_per_m2": 2.01, "first_layer_above_highest_ceramic_atom_angstrom": 2.46, "first_layer_to_nearest_ceramic_atom": {"Tl–Pt": {"least_angstrom": 2.85, "mean_angstrom": 3.14, "film_atoms": 12, "film_atoms_near_the_least": 8, "near_means_within_angstrom": 0.35}, "Tl–Si": {"least_angstrom": 3.05, "mean_angstrom": 3.5, "film_atoms": 12, "film_atoms_near_the_least": 5, "near_means_within_angstrom": 0.35}}, "in_the_top_angstrom_of_a_cell_of_the_bare_face": "1 Si and 2 Pt", "area_angstrom2": 116.7, "film_principal_strains": [-0.0182, -0.0602], "angle_as_laid_between_film_shortest_in_plane_bond_and_face_shortest_repeat_degrees": 0.0, "k_mesh": [4, 2, 1], "crystals": ["Pt₂Si is indexed in I4/mmm, with a = 3.935 Å, c = 5.933 Å, as DFT relaxed it. It started from the Crystallography Open Database's entry 1539010, which PET-MAD relaxed first."], "structure_relaxed_by_PET_MAD": {"cell_angstrom": [[0.0, 5.933, 0.0], [-19.673, 0.0, 0.0], [0.0, 0.0, 30.516]], "elements": ["Pt", "Pt", "Pt", "Pt", "Pt", "Pt", "Pt", "Pt", "Pt", "Pt", "Si", "Si", "Si", "Si", "Si", "Pt", "Pt", "Pt", "Pt", "Pt", "Pt", "Pt", "Pt", "Pt", "Pt", "Si", "Si", "Si", "Si", "Si", "Pt", "Pt", "Pt", "Pt", "Pt", "Pt", "Pt", "Pt", "Pt", "Pt", "Si", "Si", "Si", "Si", "Si", "Pt", "Pt", "Pt", "Pt", "Pt", "Pt", "Pt", "Pt", "Pt", "Pt", "Si", "Si", "Si", "Si", "Si", "Pt", "Pt", "Pt", "Pt", "Pt", "Pt", "Pt", "Pt", "Pt", "Pt", "Si", "Si", "Si", "Si", "Si", "Tl", "Tl", "Tl", "Tl", "Tl", "Tl", "Tl", "Tl", "Tl", "Tl", "Tl", "Tl", "Tl", "Tl", "Tl", "Tl", "Tl", "Tl", "Tl", "Tl", "Tl", "Tl", "Tl", "Tl", "Tl", "Tl", "Tl", "Tl", "Tl", "Tl", "Tl", "Tl", "Tl", "Tl", "Tl", "Tl", "Tl", "Tl", "Tl", "Tl", "Tl", "Tl", "Tl", "Tl", "Tl", "Tl", "Tl", "Tl"], "positions_angstrom": [[-13.774, 4.548, 5.615], [-9.839, 4.548, 5.615], [-5.905, 4.548, 5.615], [-1.97, 4.548, 5.615], [-17.708, 4.548, 5.615], [-13.774, 1.379, 5.616], [-9.839, 1.379, 5.616], [-5.905, 1.379, 5.616], [-1.97, 1.379, 5.616], [-17.709, 1.379, 5.616], [-15.742, 5.931, 5.5], [-11.807, 5.931, 5.5], [-7.872, 5.931, 5.5], [-3.938, 5.931, 5.5], [-0.003, 5.931, 5.5], [-15.74, 1.495, 7.544], [-11.805, 1.495, 7.544], [-7.871, 1.495, 7.544], [-3.936, 1.495, 7.544], [-0.002, 1.495, 7.544], [-15.74, 4.436, 7.544], [-11.805, 4.436, 7.544], [-7.871, 4.436, 7.544], [-3.936, 4.436, 7.544], [-0.002, 4.436, 7.544], [-13.773, 2.966, 7.466], [-9.838, 2.966, 7.466], [-5.904, 2.966, 7.466], [-1.969, 2.966, 7.466], [-17.707, 2.966, 7.466], [-13.771, 4.45, 9.503], [-9.836, 4.45, 9.503], [-5.902, 4.45, 9.503], [-1.967, 4.45, 9.503], [-17.706, 4.45, 9.503], [-13.771, 1.483, 9.503], [-9.836, 1.483, 9.503], [-5.902, 1.483, 9.503], [-1.967, 1.483, 9.503], [-17.706, 1.483, 9.503], [-15.738, 0.0, 9.503], [-11.804, 0.0, 9.503], [-7.869, 0.0, 9.503], [-3.935, 0.0, 9.503], [0.0, 0.0, 9.503], [-15.734, 1.502, 11.462], [-11.804, 1.501, 11.469], [-7.867, 1.499, 11.478], [-3.935, 1.499, 11.477], [0.001, 1.502, 11.466], [-15.735, 4.428, 11.462], [-11.805, 4.429, 11.469], [-7.868, 4.432, 11.479], [-3.936, 4.432, 11.479], [-0.0, 4.428, 11.468], [-13.77, 2.966, 11.569], [-9.836, 2.966, 11.589], [-5.902, 2.967, 11.61], [-1.968, 2.967, 11.59], [-17.704, 2.966, 11.562], [-13.774, 4.499, 13.52], [-9.843, 4.509, 13.521], [-5.901, 4.51, 13.535], [-1.963, 4.508, 13.522], [-17.695, 4.503, 13.504], [-13.773, 1.437, 13.527], [-9.844, 1.425, 13.523], [-5.899, 1.424, 13.537], [-1.964, 1.427, 13.522], [-17.696, 1.431, 13.51], [-15.731, 5.934, 13.382], [-11.811, 5.934, 13.392], [-7.868, 5.934, 13.414], [-3.935, 5.933, 13.414], [0.004, 5.934, 13.391], [-12.15, 8.899, 15.42], [-10.719, 5.933, 16.351], [-15.703, 8.896, 15.279], [-14.049, 5.932, 16.331], [-19.245, 8.9, 15.394], [-17.394, 5.927, 16.301], [-22.412, 8.9, 15.806], [-20.661, 5.931, 16.366], [-25.489, 8.904, 15.963], [-23.896, 5.936, 16.418], [-28.566, 8.9, 15.742], [-27.115, 5.932, 16.434], [-12.022, 5.895, 19.482], [-10.295, 8.856, 18.866], [-15.306, 5.905, 19.481], [-13.547, 8.855, 19.059], [-18.546, 5.904, 19.493], [-16.748, 8.872, 18.534], [-21.821, 5.891, 19.509], [-20.035, 8.859, 18.76], [-25.132, 5.891, 19.52], [-23.357, 8.85, 19.062], [-28.436, 5.894, 19.514], [-26.684, 8.854, 19.121], [-12.017, 10.01, 22.258], [-10.378, 7.044, 22.258], [-15.296, 10.01, 22.258], [-13.657, 7.044, 22.258], [-18.575, 10.01, 22.258], [-16.935, 7.044, 22.258], [-21.854, 10.01, 22.258], [-20.214, 7.044, 22.258], [-25.132, 10.01, 22.258], [-23.493, 7.044, 22.258], [-28.411, 10.01, 22.258], [-26.772, 7.044, 22.258], [-12.017, 6.055, 25.016], [-10.378, 9.022, 25.016], [-15.296, 6.055, 25.016], [-13.657, 9.022, 25.016], [-18.575, 6.055, 25.016], [-16.935, 9.022, 25.016], [-21.854, 6.055, 25.016], [-20.214, 9.022, 25.016], [-25.132, 6.055, 25.016], [-23.493, 9.022, 25.016], [-28.411, 6.055, 25.016], [-26.772, 9.022, 25.016]]}, "structure_relaxed_by_DFT": {"cell_angstrom": [[0.0, 5.933, 0.0], [-19.673, 0.0, 0.0], [0.0, 0.0, 30.516]], "elements": ["Pt", "Pt", "Pt", "Pt", "Pt", "Pt", "Pt", "Pt", "Pt", "Pt", "Si", "Si", "Si", "Si", "Si", "Pt", "Pt", "Pt", "Pt", "Pt", "Pt", "Pt", "Pt", "Pt", "Pt", "Si", "Si", "Si", "Si", "Si", "Pt", "Pt", "Pt", "Pt", "Pt", "Pt", "Pt", "Pt", "Pt", "Pt", "Si", "Si", "Si", "Si", "Si", "Pt", "Pt", "Pt", "Pt", "Pt", "Pt", "Pt", "Pt", "Pt", "Pt", "Si", "Si", "Si", "Si", "Si", "Pt", "Pt", "Pt", "Pt", "Pt", "Pt", "Pt", "Pt", "Pt", "Pt", "Si", "Si", "Si", "Si", "Si", "Tl", "Tl", "Tl", "Tl", "Tl", "Tl", "Tl", "Tl", "Tl", "Tl", "Tl", "Tl", "Tl", "Tl", "Tl", "Tl", "Tl", "Tl", "Tl", "Tl", "Tl", "Tl", "Tl", "Tl", "Tl", "Tl", "Tl", "Tl", "Tl", "Tl", "Tl", "Tl", "Tl", "Tl", "Tl", "Tl", "Tl", "Tl", "Tl", "Tl", "Tl", "Tl", "Tl", "Tl", "Tl", "Tl", "Tl", "Tl"], "positions_angstrom": [[-13.774, 4.548, 5.615], [-9.839, 4.548, 5.615], [-5.905, 4.548, 5.615], [-1.97, 4.548, 5.615], [-17.708, 4.548, 5.615], [-13.774, 1.379, 5.616], [-9.839, 1.379, 5.616], [-5.905, 1.379, 5.616], [-1.97, 1.379, 5.616], [-17.709, 1.379, 5.616], [-15.742, 5.931, 5.5], [-11.807, 5.931, 5.5], [-7.872, 5.931, 5.5], [-3.938, 5.931, 5.5], [-0.003, 5.931, 5.5], [-15.74, 1.495, 7.544], [-11.805, 1.495, 7.544], [-7.871, 1.495, 7.544], [-3.936, 1.495, 7.544], [-0.002, 1.495, 7.544], [-15.74, 4.436, 7.544], [-11.805, 4.436, 7.544], [-7.871, 4.436, 7.544], [-3.936, 4.436, 7.544], [-0.002, 4.436, 7.544], [-13.773, 2.966, 7.466], [-9.838, 2.966, 7.466], [-5.904, 2.966, 7.466], [-1.969, 2.966, 7.466], [-17.707, 2.966, 7.466], [-13.771, 4.45, 9.503], [-9.836, 4.45, 9.503], [-5.902, 4.45, 9.503], [-1.967, 4.45, 9.503], [-17.706, 4.45, 9.503], [-13.771, 1.483, 9.503], [-9.836, 1.483, 9.503], [-5.902, 1.483, 9.503], [-1.967, 1.483, 9.503], [-17.706, 1.483, 9.503], [-15.738, 0.0, 9.503], [-11.804, 0.0, 9.503], [-7.869, 0.0, 9.503], [-3.935, 0.0, 9.503], [0.0, 0.0, 9.503], [-15.736, 1.506, 11.458], [-11.809, 1.502, 11.464], [-7.871, 1.504, 11.472], [-3.934, 1.504, 11.472], [0.004, 1.505, 11.459], [-15.736, 4.429, 11.456], [-11.809, 4.431, 11.463], [-7.871, 4.431, 11.472], [-3.935, 4.432, 11.473], [0.002, 4.43, 11.46], [-13.77, 2.967, 11.562], [-9.84, 2.967, 11.569], [-5.902, 2.967, 11.585], [-1.967, 2.968, 11.571], [-17.704, 2.967, 11.556], [-13.78, 4.502, 13.5], [-9.854, 4.518, 13.484], [-5.904, 4.526, 13.493], [-1.954, 4.517, 13.487], [-17.692, 4.506, 13.488], [-13.778, 1.434, 13.506], [-9.855, 1.418, 13.488], [-5.904, 1.411, 13.495], [-1.954, 1.42, 13.489], [-17.693, 1.434, 13.493], [-15.733, 5.936, 13.374], [-11.826, 5.934, 13.393], [-7.882, 5.936, 13.412], [-3.927, 5.936, 13.414], [0.018, 5.936, 13.383], [-12.175, 8.914, 15.442], [-10.68, 5.946, 16.332], [-15.698, 8.912, 15.266], [-14.027, 5.951, 16.325], [-19.24, 8.915, 15.394], [-17.382, 5.948, 16.292], [-22.433, 8.911, 15.748], [-20.664, 5.954, 16.347], [-25.51, 8.91, 15.897], [-23.896, 5.946, 16.454], [-28.585, 8.911, 15.69], [-27.091, 5.943, 16.455], [-12.046, 5.908, 19.443], [-10.314, 8.872, 18.74], [-15.327, 5.903, 19.46], [-13.568, 8.866, 19.036], [-18.544, 5.895, 19.467], [-16.739, 8.863, 18.384], [-21.816, 5.884, 19.465], [-19.999, 8.861, 18.701], [-25.146, 5.889, 19.483], [-23.322, 8.856, 19.032], [-28.47, 5.903, 19.48], [-26.676, 8.864, 19.049], [-12.017, 10.002, 22.197], [-10.378, 7.035, 22.197], [-15.296, 10.002, 22.197], [-13.656, 7.035, 22.197], [-18.574, 10.002, 22.197], [-16.935, 7.035, 22.197], [-21.853, 10.002, 22.197], [-20.214, 7.035, 22.197], [-25.132, 10.002, 22.197], [-23.493, 7.035, 22.197], [-28.411, 10.002, 22.197], [-26.772, 7.035, 22.197], [-12.017, 6.046, 24.955], [-10.378, 9.013, 24.955], [-15.296, 6.046, 24.955], [-13.656, 9.013, 24.955], [-18.574, 6.046, 24.955], [-16.935, 9.013, 24.955], [-21.853, 6.046, 24.955], [-20.214, 9.013, 24.955], [-25.132, 6.046, 24.955], [-23.493, 9.013, 24.955], [-28.411, 6.046, 24.955], [-26.772, 9.013, 24.955]]}, "work_of_adhesion_is_capped": "The calculated work to part is larger than the metal's own work of cohesion, so the work of adhesion is the latter. The work to part is the interface's, and a margin of under about 0.1 J/m² doesn't settle which would break first.", "notes_on_the_results": {"warnings": ["In every placing that PET-MAD tried, some atom left its layer, so this interface is not abrupt."]}, "run_times": ["search of a film's placings with PET-MAD (123 atoms): 75 s on 16 vCPUs (AMD EPYC).", "r²SCAN+rVV10 relaxation of a slab, 5 runs (48 to 123 atoms): 52 to 395 s each on 16 vCPUs (AMD EPYC, Intel Xeon)."]}